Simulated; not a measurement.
{"formula": "NbIr3", "space_group": "Pm-3m", "property": "plasma frequency and Fermi velocity", "method": {"name": "r²SCAN", "program": "The DFT code and BoltzTraP2 26.3.1", "known_error": "In our tests on 28 metals, its plasma frequencies missed the measured ones by 13% in the median and were mostly too high, most of all in the magnets Fe and FeSn, at 1.7 and 2.6 times the measured."}, "notes": ["BoltzTraP2 interpolated the bands from 140 irreducible k-points. The sums over the Fermi surface are at 300 K, without spin–orbit coupling. The plasma frequency is Drude's, unscreened. All electrons are taken to have one mean free path λ, which isn't calculated. Correlations that make electrons heavier are left out.", "The remaining notes are on the crystal's structure and ground state.", "A real form can lie above another if it is made at high pressure or temperature. DFT can also misrank two forms, as r²SCAN puts rutile above anatase, and hcp Co above bcc."], "caution": "The crystal's structure or ground state is in some doubt; see the notes after the results.", "values": {"plasma_frequency_eV": 5.53, "rms_fermi_velocity_1e5_m_per_s": 7.5, "resistivity_times_mean_free_path_1e-16_ohm_m2": 12.7}, "structure": {"cell": {"a": 3.899}, "sites": [["Nb", "1a", 0, 0, 0], ["Ir", "3c", 0, 0.5, 0.5]], "relaxed_in": "r²SCAN", "starting_structure": "a measured one from the Crystallography Open Database"}, "ground_state": {"method": "r²SCAN", "program": "dft", "energy_above_hull_meV_per_atom": 9, "magnetic_order": "none"}, "notes_on_the_results": {"notes": ["The remaining notes are on the crystal's structure and ground state.", "The crystal lies 9 meV per atom above another structure of this formula, one built by analogy with a form of NbRh₃, in space group P6_3/mmc."]}, "run_times": {"this_property": ["r²SCAN single point with band energies, 3 runs (4 atoms, 686 k-points): from 5 s (bands at 60 k-points) to 6 s (bands at 140 k-points) on 4 vCPUs, summing to 16 s.", "BoltzTraP2, band interpolation and Boltzmann transport, 2 runs (4 atoms): 9 s (7 bands, 140 irreducible k-points) and 10 s (6 bands, 60 irreducible k-points) on 4 vCPUs (AMD EPYC).", "Together these used 2.3 vCPU-minutes."]}}